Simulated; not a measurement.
{"formula": "Li4CeNp3S8", "space_group": "R-3m", "property": "effective masses", "method": {"name": "r²SCAN without spin–orbit coupling or phonons, as the bare bands' conductivity masses, averaged over each edge's carriers at 300 K", "program": "The DFT code and BoltzTraP2 26.3.1"}, "notes": ["A carrier's mass is the harmonic mean over directions.", "The distance to the next band is the least at one k-point, among the states within 0.1 eV of the edge.", "A density-of-states mass is that of one band with both spins which would hold as many carriers.", "The moments are held in their order, which a real crystal may have lost at 300 K. Another order, even of nearly the same energy, can halve or double a heavy mass.", "Values are capped at 50 mₑ. A heavier mass is only rough, and the interpolation's noise can make it far too light.", "The calculated cell is nearly 4 copies of a smaller one. That folds the bands, so the next band can be the same one, brought from another wavevector.", "In reality an actinide's 5f bands are much changed by spin–orbit coupling and by correlation, which are left out, so the figures for any edge that is made of them are only a rough guide.", "The remaining notes are on the crystal's structure and ground state.", "r²SCAN leaves the 4f electron of trivalent Ce at the Fermi level, which can make an insulator a metal. A partly filled 4f shell has several states in r²SCAN, and a calculation can end in one that is up to 0.1 eV per atom above the lowest.", "A partly filled 5f shell has several states in r²SCAN, and a calculation can end in one that is up to 0.1 eV per atom above the lowest, with another gap and another ranking of the magnetic orders.", "The ground state's moments on neptunium are the spins alone, without the orbital moments that spin–orbit coupling brings. The real moments on neptunium, and their order, may be quite different, or they may vanish.", "r²SCAN puts the filled 5f levels of neptunium too high and the empty ones too low, so the real gap may be much wider than r²SCAN's.", "r²SCAN can choose the wrong magnetic order, or give one to a crystal that really has none."], "caution": "Some of these results are doubtful; see the notes after them.", "values": {"electron_mass_mₑ": 0.43, "electron_masses_by_direction_mₑ": {"in the ab plane": 0.38, "along c": 0.61}, "electron_density_of_states_mass_mₑ": 0.44, "effective_density_of_conduction_states_at_300_K_per_cm3": 7.4e+18, "distance_to_the_next_conduction_band_of_its_spin_eV": 0.0, "distance_to_the_conduction_bottom_of_the_other_spin_eV": 0.44, "hole_mass_mₑ": "over 50", "hole_masses_by_direction_mₑ": {"in the ab plane": "over 50", "along c": "over 50"}, "hole_density_of_states_mass_mₑ": 19, "effective_density_of_valence_states_at_300_K_per_cm3": 2.1e+21, "distance_to_the_next_valence_band_of_its_spin_eV": 0.0, "distance_to_the_valence_top_of_the_other_spin_eV": 0.05}, "structure": {"cell": {"a": 8.102, "c": 18.536}, "sites": [["Li", "3a", 0, 0, 0], ["Li", "9e", 0.5, 0, 0], ["Ce", "3b", 0, 0, 0.5], ["Np", "9d", 0.5, 0, 0.5], ["S", "6c", 0, 0, 0.2504], ["S", "18h", 0.1652, 0.8348, 0.0817]], "relaxed_in": "r²SCAN", "starting_structure": "a calculated one from the Alexandria database"}, "ground_state": {"method": "r²SCAN", "program": "dft", "energy_above_hull_meV_per_atom": 32, "magnetic_order": "ferrimagnetic", "kind_of_order_is_decided_in_this_method": false}, "notes_on_the_results": {"notes": ["Two bands of one spin meet at the conduction bottom, to within 5 meV.", "Holes: 83 mₑ in the ab plane and 1900 along c, with a harmonic mean of 120. Their density-of-states mass, that of one band with both spins which would hold as many carriers as all their valleys do, is 19.2 mₑ. At the edge's own wavevector, the next band of its spin lies 2.27 eV lower. Among the states within 0.1 eV of the edge, that vertical distance falls to zero. The other spin's edge lies about 0.05 eV lower.", "The gap of these bands, 0.37 eV, is well under HSE06's, 1.49, so their edges may be other states than the real ones, or have other shapes.", "The conduction band may be cerium's 4f, which r²SCAN misplaces.", "The remaining notes are on the crystal's structure and ground state.", "The magnetic order is undecided, since the lowest states are too close to rank with confidence.", "A further run with spin–orbit coupling ended with markedly other moments than the ground state's, which may or may not be the coupling's doing."], "on_the_method": {"known_error": "We have no test on magnets or on bands as narrow as its holes', whose masses depend strongly on the functional, and whose real carriers often hop as small polarons."}}, "run_times": {"this_property": ["r²SCAN single point with band energies, 7 runs (16 atoms, 5×5×5 k-mesh, spin-polarised): from 2.5 min (bands at 1 k-point) to 6.3 min (bands at 320 k-points) on 16 vCPUs (Intel Xeon), summing to 30 min.", "BoltzTraP2, band interpolation and Boltzmann transport (16 atoms, 12 bands, 438 irreducible k-points): 20 s on 4 vCPUs (Intel Xeon).", "Together these used 8.1 vCPU-hours."]}}